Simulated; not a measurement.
{"formula": "CaH4P2O8", "space_group": "P-1", "property": "Seebeck coefficient against doping and temperature", "of": {"carriers": "electrons"}, "method": {"name": "Boltzmann equation at a constant relaxation time, on HSE06's bands with spin–orbit coupling, as our own script fitted them to its levels and r²SCAN's", "program": "The DFT code and BoltzTraP2 26.3.1", "known_error": "In our only tests with gaps over 1 eV in r²SCAN, on three oxides and TiCoSb, whose gaps reach 2.2 eV, it fell short of all 14 measured coefficients, typically by a third."}, "notes": ["BoltzTraP2 interpolated the bands from 259 k-points that symmetry leaves distinct, and misses further points near the edges by about 1 meV.", "Each mass is that of one parabolic band with as many electrons and the same conductivity or Seebeck coefficient.", "The values without an axis are for grains of all orientations side by side. In so low a symmetry the axes are the conductivity's principal ones, which are found anew at each doping and temperature.", "While one sign of carrier conducts, the coefficient depends on how the relaxation time changes with energy, and not on its length. The second set of values has scattering in proportion to the density of states, which in doped crystals missed measurements by more, nearly always falling short, and sometimes had the wrong sign.", "The highest power factor is sought among the dopings of 10¹⁷ to 10²¹ per cm³ that give the coefficient the carriers' own sign, and leave the Fermi level within 0.5 eV of the gap.", "Doping only moves the Fermi level in the static crystal's bands, which is crude at 10²¹ per cm³. Phonon drag and polarons are left out, and whether the crystal can be so doped or so heated isn't calculated.", "The remaining notes are on the crystal's structure and ground state.", "The gap in r²SCAN is typically 20 to 30% too narrow, by our tests."], "caution": "Some of these results are doubtful; see the notes after them.", "structure": {"cell": {"a": 5.551, "b": 7.545, "c": 8.225, "alpha": 110.09, "beta": 109.1, "gamma": 93.41}, "sites": [["Ca", "2i", 0.1872, 0.8133, 0.4177], ["H", "1a", 0, 0, 0], ["H", "1h", 0.5, 0.5, 0.5], ["H", "2i", 0.1434, 0.6242, 0.7705], ["H", "2i", 0.2384, 0.4834, 0.0087], ["H", "2i", 0.4124, 0.1766, 0.0629], ["P", "2i", 0.1725, 0.2345, 0.3116], ["P", "2i", 0.4833, 0.2429, 0.8418], ["O", "2i", 0.0346, 0.4159, 0.3218], ["O", "2i", 0.0416, 0.1023, 0.3725], ["O", "2i", 0.1623, 0.1376, 0.1111], ["O", "2i", 0.2338, 0.3194, 0.8141], ["O", "2i", 0.2784, 0.6032, 0.1227], ["O", "2i", 0.4353, 0.7887, 0.968], ["O", "2i", 0.4561, 0.3286, 0.4423], ["O", "2i", 0.4886, 0.073, 0.6814]], "relaxed_in": "r²SCAN", "starting_structure": "a calculated one from the Materials Project"}, "values": {"net_doping_per_cm3": [1e+18, 1e+19, 1e+20, 1e+21], "seebeck_coefficient_microvolt_per_K": {"300 K": [-406, -215, -70, null], "600 K": [-496, -300, -126, null], "900 K": [-549, -352, -168, null]}, "seebeck_coefficient_with_scattering_by_density_of_states_microvolt_per_K": {"300 K": [-357, -172, -46, null], "600 K": [-448, -254, -90, null], "900 K": [-500, -304, -126, null]}, "seebeck_coefficient_by_axis_microvolt_per_K": {"best conducting": {"300 K": [-406, -215, -70, null], "600 K": [-496, -300, -126, null], "900 K": [-550, -353, -168, null]}, "second": {"300 K": [-405, -214, -69, null], "600 K": [-496, -300, -126, null], "900 K": [-549, -352, -168, null]}, "third": {"300 K": [-406, -215, -69, null], "600 K": [-496, -300, -125, null], "900 K": [-549, -352, -167, null]}}, "conductivity_over_relaxation_time_1e18_per_ohm_m_s": {"300 K": [0.055, 0.55, 5.3, null], "600 K": [0.054, 0.54, 5.2, null], "900 K": [0.052, 0.52, 5.1, null]}, "conductivity_over_relaxation_time_by_axis_1e18_per_ohm_m_s": {"best conducting": {"300 K": [0.056, 0.56, 5.4, null], "600 K": [0.055, 0.55, 5.3, null], "900 K": [0.054, 0.53, 5.2, null]}, "second": {"300 K": [0.055, 0.55, 5.3, null], "600 K": [0.054, 0.54, 5.2, null], "900 K": [0.053, 0.52, 5.1, null]}, "third": {"300 K": [0.054, 0.54, 5.2, null], "600 K": [0.053, 0.52, 5.1, null], "900 K": [0.051, 0.51, 5.0, null]}}, "fermi_level_above_the_conduction_band_bottom_eV": {"300 K": [-0.06, 0.01, 0.15, null], "600 K": [-0.17, -0.04, 0.13, null], "900 K": [-0.3, -0.12, 0.11, null]}, "conductivity_mass_in_electron_masses": {"300 K": [0.51, 0.51, 0.53, null], "600 K": [0.52, 0.53, 0.54, null], "900 K": [0.54, 0.54, 0.55, null]}, "seebeck_mass_in_electron_masses": {"300 K": [0.5, 0.51, 0.51, null], "600 K": [0.51, 0.51, 0.51, null], "900 K": [0.51, 0.51, 0.52, null]}, "highest_power_factor_over_relaxation_time_1e10_W_per_m_K2_s": {"300 K": 3.0, "600 K": 8.2, "900 K": 15}, "doping_at_that_power_factor_per_cm3": {"300 K": 3e+19, "600 K": 9e+19, "900 K": 2e+20}, "seebeck_coefficient_at_that_power_factor_microvolt_per_K": {"300 K": -129, "600 K": -133, "900 K": -136}, "gap_of_these_bands_eV": 7.72}, "ground_state": {"method": "r²SCAN", "program": "dft", "energy_above_hull_meV_per_atom": 0, "magnetic_order": "none"}, "notes_on_the_results": {"notes": ["The bands are r²SCAN's, corrected by a fit to HSE06's own levels at 38 k-points. Near the edges the fit misses a point that is left out of it by about 4 meV, on average.", "The bands have a gap of 7.72 eV, against a gap of 6.53 eV in r²SCAN with spin–orbit coupling.", "Within 0.3 eV of their bottom, the conduction bands have minima at Γ (one valley).", "A null Seebeck coefficient at one doping is where the Fermi level would lie over 0.5 eV beyond the gap, which wasn't calculated.", "The remaining notes are on the crystal's structure and ground state.", "Learned potentials relaxed some other structures of this formula and put them higher, and DFT didn't calculate them, so one may still be lower."]}, "run_times": {"this_property": ["r²SCAN+SOC single point with band energies, 6 runs (30 atoms, 36 k-points): from 25 s (bands at 8 k-points) to 59 s (bands at 62 k-points) on 16 vCPUs (AMD EPYC), summing to 4.9 min.", "Gaussian-process model of a hybrid's correction to the bands, 3 runs: 2 s each on 4 vCPUs (AMD EPYC), summing to 6 s.", "HSE06+SOC single point with band energies, 2 runs (30 atoms, 12 k-points, light settings): 1.8 min (bands at 12 k-points) and 2.4 min (bands at 18 k-points) on 16 vCPUs (AMD EPYC).", "BoltzTraP2, band interpolation and Boltzmann transport (30 atoms, 13 bands, 259 irreducible k-points): 7 s on 4 vCPUs (AMD EPYC).", "BoltzTraP2, band interpolation and search for valleys (30 atoms, 13 bands, 259 irreducible k-points): 4 s on 4 vCPUs (AMD EPYC).", "Together these used 2.4 vCPU-hours."]}}